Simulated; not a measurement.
{"material": "amorphous SiO₂/largely crystalline HfO₂ with an oxide layer of 50% U and 50% Zr", "family": "dipole layers between amorphous silica and largely crystalline hafnia", "design": {"dopant": "U", "codopant": "Zr", "share": 50}, "added_cations_1e14_per_cm2": {"U": 3.63, "Zr": 3.63}, "method": "Learned potentials made this structure. NEP89 quenched the two films, and PET-MAD relaxed them, and then, with every mass set to 25 u, melted the middle of the stack at 5000 K, held it at 3200 K for 4.5 ps, cooled it to 1400 K in 9 ps and then to 100 K, and relaxed it. r²SCAN at 500 eV (PAW, Γ point, dipole correction) then relaxed it for up to 12 steps, towards 0.12 eV/Å. Atoms tagged 0 stayed where the potentials put them, and those tagged 2 moved as one body. The undoped stacks' and crystalline oxides' values were calculated beforehand in the DFT code, with the same PAW files. A threshold shift is the vacuum step of a blank, which is the same stack with a layer of HfO₂, less this stack's.", "check_against_measurements": "This method missed its check: for six elements, differences between mean shifts were 0.32 V off, where 0.25 was allowed and predicting no change gives 0.44. That supports a large change's direction, and not its size. The other quantities are unchecked. No measured shift was compared for U. No measured shift was compared for Zr.", "limits": "There is no silicon channel, gate metal or fixed charge, and the layer was put at the interface by hand. The potentials have no explicit long-range electrostatics. PET-MAD's energies favour large dipoles more than r²SCAN's do, so it probably exaggerates differences between layers. The slab's free faces can set its gap. The melt's height is fixed by an assumed volume for each oxide, which the added thickness mostly repeats.", "note": "This is one small glass. Its step scatters from glass to glass by 0.6 to 1.2 V, depending on the layer, so only the mean of many is a prediction. A state's shares are as the DFT code divides it among the atoms, and another division would give other shares.", "zero_of_the_shifts": "The blank only adds HfO₂ to HfO₂, which should shift nothing, yet its vacuum step lies 0.26 ± 0.05 V from that of the stack with no layer, for an unknown cause. So the zero of these shifts is unsure by about that much, and those from the blank were mostly more negative than the measured ones. This layer's mean shift is negative from the blank and positive from the stack with no layer, so the calculation doesn't show which way it moves a threshold.", "threshold_shift_of_all_cells_V": {"mean": -0.184, "standard_error": 0.067, "cells": 123, "mean_from_the_stack_with_no_layer": 0.084}, "r2SCAN": {"vacuum_step_hafnia_less_silica_eV": -1.175, "slab_gap_eV": 1.492, "highest_filled_state_shares": {"O": 0.95, "Si": 0.0, "Hf": 0.05, "Zr": 0.0, "U": 0.0}, "lowest_empty_state_shares": {"O": 0.08, "Si": 0.0, "Hf": 0.0, "Zr": 0.0, "U": 0.92}, "threshold_shift_V": -0.616, "largest_force_left_eV_per_angstrom": 0.083, "dopants": {"U": {"effective_coordination_number": 4.04, "oxygen_bond_angstrom": 1.971, "share_of_its_oxygens_on_Si": 0.29, "share_of_its_oxygens_on_Hf": 0.24}, "Zr": {"effective_coordination_number": 5.18, "oxygen_bond_angstrom": 2.069, "share_of_its_oxygens_on_Si": 0.26, "share_of_its_oxygens_on_Hf": 0.47}}, "Si_O_Si_bridges": 42, "oxygens_on_one_Si": 12, "O_O_bonds": 0}, "structure_from_the_learned_potentials": {"cell_angstrom": [10.5, 10.5, 30.0], "elements": "O O Si O Si O Si O O O O Si O Si O O Si O O O O O O Si O O O O Si O O O Si Si Si O O Si O O Si O Si O O Si Si O O Si O Si Si O Si Si O O O O O O O O O O O Si O O Si Si Hf O O Hf O Hf Hf O O O O O O Hf O Hf O O O O O Hf Hf O Hf Hf O O Hf Hf O O Hf Hf Hf O O Hf O Hf O O O O O O Hf Hf O O O Hf O Hf O O O O O O O O O O O O Hf O O O Hf Hf O Zr O U U O O O O U U O O O O O O O O O O O Zr O O O Zr Zr", "tags": "1110001100010010101011111100111101111010010011000101000010111001101101012222221122122222112122221221112112112121112222121212112111211111211211211111111111111111111111111111", "positions_angstrom": [[7.469, 3.522, 10.76], [3.123, 5.565, 9.969], [1.118, 7.243, 11.405], [10.055, 2.446, 9.04], [4.059, 4.326, 6.09], [10.076, 6.903, 7.882], [4.306, 5.375, 11.062], [1.291, 2.297, 16.797], [9.13, 8.247, 6.004], [6.52, 6.773, 7.845], [8.006, 0.011, 5.936], [5.186, 9.806, 10.78], [5.602, 4.932, 6.025], [1.937, 6.441, 5.783], [1.3, 7.435, 9.818], [5.473, 0.71, 6.673], [3.783, 7.971, 12.619], [7.048, 4.171, 8.077], [8.169, 7.708, 9.688], [9.766, 10.467, 7.789], [8.965, 0.346, 10.25], [5.583, 8.441, 9.938], [4.096, 0.332, 10.124], [3.994, 1.725, 9.311], [5.477, 2.409, 9.225], [9.427, 6.41, 15.306], [3.003, 5.303, 5.244], [2.064, 6.485, 7.408], [8.419, 4.616, 11.584], [8.675, 9.372, 15.184], [1.133, 4.363, 8.856], [4.527, 6.766, 11.818], [3.913, 1.186, 6.517], [8.515, 7.551, 11.273], [6.413, 3.708, 9.525], [8.383, 0.824, 12.782], [10.08, 7.583, 11.68], [9.46, 9.825, 6.299], [5.54, 4.944, 10.123], [7.665, 1.368, 8.13], [1.809, 9.397, 6.04], [7.957, 4.892, 17.099], [6.841, 5.403, 7.022], [6.835, 9.361, 8.049], [7.948, 8.901, 11.951], [0.165, 3.64, 9.941], [6.793, 7.977, 8.904], [0.389, 10.054, 5.515], [3.007, 0.001, 5.807], [7.984, 10.476, 11.492], [3.948, 2.685, 5.798], [2.736, 4.367, 8.961], [1.074, 7.456, 8.243], [0.328, 6.162, 5.478], [9.141, 1.09, 8.805], [9.542, 6.713, 6.356], [10.402, 0.907, 15.022], [3.537, 4.511, 7.571], [3.101, 2.987, 9.782], [7.745, 0.038, 17.293], [7.824, 6.152, 11.708], [3.166, 1.264, 7.962], [1.465, 8.93, 7.603], [0.912, 3.149, 11.31], [6.462, 0.261, 11.02], [2.218, 7.992, 5.278], [2.461, 0.268, 15.383], [0.121, 3.495, 17.082], [8.254, 5.712, 6.242], [4.547, 9.336, 12.194], [6.946, 0.243, 7.179], [1.093, 0.746, 16.086], [9.819, 8.822, 24.318], [2.816, 2.325, 22.749], [8.065, 4.729, 24.745], [8.068, 0.915, 23.23], [9.814, 2.327, 22.746], [4.567, 0.915, 23.233], [4.57, 5.169, 19.358], [2.882, 3.833, 18.881], [2.816, 7.572, 22.733], [1.068, 9.967, 24.75], [8.172, 3.656, 20.518], [8.071, 9.971, 24.751], [9.818, 5.045, 22.93], [6.318, 8.824, 24.322], [6.316, 10.299, 22.941], [1.069, 6.16, 23.213], [4.732, 10.359, 17.288], [8.072, 6.42, 21.004], [4.564, 9.97, 24.756], [1.001, 6.394, 21.056], [9.823, 7.573, 22.73], [2.818, 3.578, 24.331], [6.317, 3.581, 24.326], [8.065, 2.285, 24.702], [2.819, 2.513, 20.61], [9.816, 3.579, 24.328], [9.819, 10.299, 22.934], [6.114, 10.392, 15.027], [4.489, 10.405, 19.42], [4.335, 0.712, 15.577], [4.569, 2.283, 24.706], [9.786, 0.992, 19.24], [6.334, 7.748, 20.636], [1.068, 0.914, 23.228], [9.847, 2.478, 20.589], [9.898, 6.276, 18.969], [1.067, 7.524, 24.689], [9.78, 7.687, 20.573], [1.068, 4.723, 24.746], [1.137, 5.148, 19.35], [10.07, 3.544, 18.627], [4.588, 6.419, 21.067], [6.318, 5.046, 22.925], [8.07, 7.53, 24.684], [6.313, 2.326, 22.746], [2.819, 5.043, 22.932], [2.802, 7.819, 20.615], [8.068, 6.164, 23.211], [8.843, 4.22, 13.078], [4.569, 4.727, 24.747], [8.089, 1.204, 21.129], [2.817, 8.821, 24.321], [1.093, 1.158, 21.063], [8.063, 10.434, 19.488], [1.063, 2.28, 24.703], [4.504, 3.71, 20.853], [2.267, 2.434, 13.723], [6.321, 5.357, 14.679], [6.319, 7.576, 22.732], [2.803, 1.137, 19.124], [1.06, 3.697, 20.754], [4.609, 8.935, 20.843], [6.332, 9.095, 18.977], [8.07, 8.952, 20.852], [4.571, 7.53, 24.684], [0.994, 8.898, 20.792], [6.307, 2.601, 20.61], [2.817, 10.298, 22.937], [6.311, 1.086, 19.311], [4.497, 1.182, 21.09], [4.568, 6.162, 23.211], [1.092, 10.317, 19.303], [3.935, 7.645, 14.171], [7.864, 5.104, 19.0], [3.84, 4.3, 12.182], [9.935, 7.654, 16.846], [8.304, 0.724, 14.885], [6.246, 6.42, 19.104], [1.197, 7.589, 16.597], [2.968, 4.845, 14.878], [9.734, 3.466, 15.788], [6.518, 9.108, 16.814], [1.884, 4.017, 12.974], [1.117, 4.803, 17.177], [9.76, 8.921, 18.889], [2.778, 6.361, 19.214], [8.072, 7.643, 17.262], [9.624, 4.756, 10.474], [6.165, 3.887, 19.019], [7.527, 2.408, 14.949], [1.363, 5.756, 12.149], [0.724, 10.249, 17.275], [4.34, 5.276, 17.16], [2.223, 8.148, 12.148], [4.642, 6.078, 15.237], [5.371, 7.692, 16.426], [2.83, 9.155, 19.085], [4.332, 2.52, 16.13], [3.019, 3.857, 16.73], [8.239, 4.729, 15.076]]}, "structure_after_r2SCAN": {"cell_angstrom": [10.5, 10.5, 30.0], "elements": "O O Si O Si O Si O O O O Si O Si O O Si O O O O O O Si O O O O Si O O O Si Si Si O O Si O O Si O Si O O Si Si O O Si O Si Si O Si Si O O O O O O O O O O O Si O O Si Si Hf O O Hf O Hf Hf O O O O O O Hf O Hf O O O O O Hf Hf O Hf Hf O O Hf Hf O O Hf Hf Hf O O Hf O Hf O O O O O O Hf Hf O O O Hf O Hf O O O O O O O O O O O O Hf O O O Hf Hf O Zr O U U O O O O U U O O O O O O O O O O O Zr O O O Zr Zr", "tags": "1110001100010010101011111100111101111010010011000101000010111001101101012222221122122222112122221221112112112121112222121212112111211111211211211111111111111111111111111111", "positions_angstrom": [[7.457, 3.498, 10.74], [3.131, 5.581, 9.934], [1.095, 7.22, 11.39], [10.055, 2.446, 9.04], [4.059, 4.326, 6.09], [10.076, 6.903, 7.882], [4.302, 5.385, 11.03], [1.127, 2.096, 16.617], [9.13, 8.247, 6.004], [6.52, 6.773, 7.845], [8.006, 0.011, 5.936], [5.162, 9.791, 10.762], [5.602, 4.932, 6.025], [1.937, 6.441, 5.783], [1.288, 7.434, 9.814], [5.473, 0.71, 6.673], [3.738, 7.964, 12.588], [7.048, 4.171, 8.077], [8.159, 7.69, 9.695], [9.766, 10.467, 7.789], [8.964, 0.342, 10.246], [5.562, 8.428, 9.923], [4.08, 0.338, 10.128], [3.983, 1.727, 9.309], [5.462, 2.41, 9.213], [9.349, 6.19, 15.192], [3.003, 5.303, 5.244], [2.064, 6.485, 7.408], [8.398, 4.584, 11.571], [8.481, 9.427, 15.1], [1.127, 4.377, 8.859], [4.502, 6.77, 11.798], [3.913, 1.186, 6.517], [8.496, 7.525, 11.28], [6.402, 3.706, 9.512], [8.3, 0.838, 12.761], [10.059, 7.528, 11.689], [9.46, 9.825, 6.299], [5.548, 4.949, 10.119], [7.665, 1.368, 8.13], [1.809, 9.397, 6.04], [7.84, 4.805, 16.988], [6.841, 5.403, 7.022], [6.835, 9.361, 8.049], [7.954, 8.891, 11.946], [0.156, 3.64, 9.924], [6.793, 7.977, 8.904], [0.389, 10.054, 5.515], [3.007, 0.001, 5.807], [7.968, 10.461, 11.471], [3.948, 2.685, 5.798], [2.731, 4.371, 8.95], [1.074, 7.456, 8.243], [0.328, 6.162, 5.478], [9.141, 1.09, 8.805], [9.542, 6.713, 6.356], [10.335, 0.762, 14.748], [3.537, 4.511, 7.571], [3.093, 2.993, 9.775], [7.545, 0.037, 17.142], [7.81, 6.121, 11.716], [3.166, 1.264, 7.962], [1.465, 8.93, 7.603], [0.913, 3.103, 11.277], [6.45, 0.228, 10.986], [2.218, 7.992, 5.278], [2.343, 0.1, 15.201], [-0.084, 3.23, 16.961], [8.254, 5.712, 6.242], [4.511, 9.331, 12.181], [6.946, 0.243, 7.179], [0.96, 0.558, 15.879], [9.614, 8.646, 24.134], [2.611, 2.148, 22.566], [7.86, 4.552, 24.561], [7.863, 0.738, 23.046], [9.609, 2.15, 22.563], [4.362, 0.738, 23.049], [4.383, 5.011, 19.2], [2.672, 3.677, 18.696], [2.611, 7.396, 22.549], [0.862, 9.79, 24.566], [7.983, 3.483, 20.363], [7.866, 9.794, 24.567], [9.613, 4.869, 22.747], [6.113, 8.647, 24.138], [6.111, 10.123, 22.757], [0.864, 5.984, 23.029], [4.562, 10.258, 17.06], [7.888, 6.245, 20.802], [4.359, 9.794, 24.572], [0.795, 6.222, 20.867], [9.618, 7.396, 22.547], [2.613, 3.402, 24.147], [6.112, 3.405, 24.142], [7.86, 2.108, 24.518], [2.617, 2.342, 20.437], [9.611, 3.403, 24.145], [9.614, 10.123, 22.751], [5.989, 10.327, 14.866], [4.281, 10.258, 19.211], [4.191, 0.642, 15.35], [4.364, 2.106, 24.523], [9.596, 0.842, 19.044], [6.136, 7.602, 20.453], [0.863, 0.737, 23.045], [9.666, 2.305, 20.43], [9.722, 6.145, 18.775], [0.862, 7.348, 24.505], [9.594, 7.533, 20.406], [0.863, 4.546, 24.563], [0.936, 4.982, 19.186], [9.93, 3.368, 18.514], [4.383, 6.265, 20.886], [6.112, 4.87, 22.741], [7.865, 7.354, 24.5], [6.108, 2.149, 22.562], [2.614, 4.867, 22.749], [2.617, 7.652, 20.429], [7.863, 5.987, 23.027], [8.819, 4.134, 13.047], [4.364, 4.551, 24.563], [7.898, 1.035, 20.944], [2.612, 8.645, 24.137], [0.893, 0.983, 20.867], [7.877, 10.285, 19.319], [0.858, 2.103, 24.52], [4.298, 3.543, 20.671], [2.299, 2.375, 13.628], [6.21, 5.273, 14.555], [6.114, 7.4, 22.548], [2.598, 0.978, 18.927], [0.878, 3.542, 20.605], [4.431, 8.779, 20.621], [6.178, 8.937, 18.742], [7.869, 8.786, 20.67], [4.366, 7.353, 24.5], [0.805, 8.734, 20.608], [6.105, 2.431, 20.441], [2.612, 10.121, 22.753], [6.104, 0.921, 19.154], [4.282, 1.008, 20.898], [4.363, 5.986, 23.028], [0.893, 10.142, 19.115], [3.836, 7.606, 14.137], [7.666, 4.961, 18.91], [3.82, 4.303, 12.148], [9.775, 7.492, 16.714], [8.222, 0.82, 14.846], [6.049, 6.264, 18.942], [1.04, 7.346, 16.599], [2.819, 4.782, 14.75], [9.354, 3.013, 15.808], [6.38, 9.056, 16.606], [1.877, 3.973, 12.907], [0.862, 4.571, 16.932], [9.575, 8.784, 18.728], [2.579, 6.186, 19.039], [7.904, 7.548, 17.022], [9.618, 4.741, 10.482], [5.987, 3.735, 18.861], [7.193, 2.386, 14.737], [1.378, 5.719, 12.072], [0.531, 10.058, 17.05], [4.164, 5.141, 17.008], [2.182, 8.143, 12.131], [4.535, 5.993, 15.145], [5.269, 7.574, 16.314], [2.632, 8.988, 18.894], [4.136, 2.414, 15.992], [2.813, 3.733, 16.595], [8.06, 4.56, 15.011]]}, "run_times": ["melt and quench of 2 cells with the learned potential PET-MAD, 64 runs (172 atoms): 4,223 to 6,069 s each on 4 vCPUs (AMD EPYC).", "r²SCAN relaxation, 127 runs (172 atoms): 439 to 5,403 s each on 16 vCPUs (AMD EPYC, Intel Xeon).", "HSE06 single point, 4 runs (172 atoms): 706 to 1,193 s each on 16 vCPUs (AMD EPYC, Intel Xeon)."]}